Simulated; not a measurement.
{"formula": "ScIr2Si2", "space_group": "P4/nmm", "property": "Bader charges", "method": {"name": "r²SCAN, with Bader's analysis of the density", "program": "our DFT code", "known_error": "In our tests on over 100 crystals, our DFT code's and VASP's mean charges of an element differed by 0.01 e in the median, and by about 0.3 e at most, in perchlorates, where our DFT code's match a calculation with all the electrons."}, "notes": ["Sites are numbered by element in the order of the structure's list, and are given only where an element's atoms differ by 0.05 e or more.", "A Bader charge is not an oxidation state: in a salt it's usually smaller, and in an alloy it also counts how the atoms share the space.", "Our own script averages the atoms' charges, and gives any maximum of the density on a bond between two like atoms of a non-metal or metalloid to those atoms.", "Electrons between the atoms, as in an electride, count as an atom's unless the density has a maximum there.", "The values leave out spin–orbit coupling."], "values": {"mean_charges_e": {"Sc": 1.7, "Ir": -2.25, "Si": 1.4}, "charges_of_unlike_sites_e": {"Ir1": -1.64, "Ir2": -2.87, "Si1": 1.37, "Si2": 1.44}, "mean_basin_volumes_Å3": {"Sc": 11.2, "Ir": 24.4, "Si": 9.5}}, "structure": {"origin_choice": 2, "cell": {"a": 4.019, "c": 9.784}, "sites": [["Sc", "2c", 0.25, 0.25, 0.2515], ["Ir", "2a", 0.75, 0.25, 0], ["Ir", "2c", 0.25, 0.25, 0.6323], ["Si", "2b", 0.75, 0.25, 0.5], ["Si", "2c", 0.25, 0.25, 0.8683]], "relaxed_in": "r²SCAN", "starting_structure": "a calculated one from the Alexandria database"}, "ground_state": {"method": "r²SCAN", "program": "our DFT code", "energy_above_hull_meV_per_atom": 26, "magnetic_order": "none"}, "notes_on_the_results": {"notes": ["The remaining notes are on the crystal's structure and ground state.", "The crystal lies 26 meV per atom above another structure of this formula, one built by analogy with a form of YIr₂Si₂, in space group I4/mmm."]}, "run_times": {"this_property": ["Our DFT code, r²SCAN single point with Bader charges (10 atoms, 576 k-points): 42 s on 4 vCPUs (AMD EPYC)."]}}